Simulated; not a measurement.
{"formula": "LaIr2SnP", "space_group": "P4/nmm", "property": "surface energy and work function", "of": {"face": "(1 0 0)", "termination": "LaIr2SnP, with LaIr2SnP at 2.20 Å beneath it as cut"}, "method": {"name": "r²SCAN on a slab", "program": "dft", "known_error": "In our r²SCAN tests, work functions were 0.2 eV too low on average and up to 0.7 (37 faces of 16 crystals), and five elements' mean surface energies within 21% of measurement; compounds' are untested."}, "notes": ["The surface stress is rough: in our test on one face of a metal, it went from 0.8 to 1.9 N/m with the mesh and the thickness.", "The cut breaks 13.4 La–Ir (3.39 to 3.55 Å), 9.0 La–Sn (3.39 Å), 4.5 Ir–Ir (3.11 Å), 4.5 Ir–P (2.40 Å), 4.5 Ir–Sn (2.63 Å) and 4.5 La–P (3.17 Å) bonds per nm², for the two new faces together.", "The slab is bare and stoichiometric. A learned potential (PET-OMat) chose its cut and starting positions, from which r²SCAN relaxed it, with its middle held. A reconstruction may have been missed, and no other thickness was tried.", "The values leave out spin–orbit coupling."], "structure": {"origin_choice": 2, "cell": {"a": 4.403, "c": 10.144}, "sites": [["La", "2c", 0.25, 0.25, 0.275], ["Ir", "2a", 0.75, 0.25, 0], ["Ir", "2c", 0.25, 0.25, 0.593], ["Sn", "2c", 0.25, 0.25, 0.8584], ["P", "2b", 0.75, 0.25, 0.5]], "relaxed_in": "r²SCAN", "starting_structure": "a calculated one from the Open Quantum Materials Database", "slab": {"atoms": 30, "thickness_A": 13.2, "surface_cell": {"a": 4.4, "b": 10.14, "gamma": 90.0}}}, "values": {"surface_energy_J_per_m2": 1.43, "work_function_eV": 3.84, "tensile_surface_stress_averaged_over_directions_N_per_m": 1.3, "outer_atoms_move_out_from_slab_middle_A": {"La": -0.18, "Ir": {"least": -0.44, "greatest": -0.07}, "Sn": 0.3, "P": 0.1}}, "ground_state": {"method": "r²SCAN", "program": "dft", "energy_above_hull_meV_per_atom": 8, "magnetic_order": "none"}, "run_times": {"this_property": ["The learned potential PET-OMat, first guess at the structure, which DFT may not use (10 atoms): 9 s on 4 vCPUs (AMD EPYC).", "The learned potential PET-OMat, screening and relaxations of candidate slabs, 4 runs (at most 112 atoms): from 35 s (1 face) to 3.7 min (13 faces) on 16 vCPUs, summing to 6.1 min.", "r²SCAN relaxation in a fixed cell, 4 runs (cell with vacuum): from 46 s (20 atoms, 81 k-points, 6 steps) to 2.1 min (30 atoms, 36 k-points, 7 steps) on 16 vCPUs, summing to 5.5 min.", "r²SCAN single point, 8 runs: from 10 s (10 atoms, 1,183 k-points) to 54 s (30 atoms, 65 k-points, cell with vacuum) on 16 vCPUs, summing to 4.2 min.", "Together these used 4.2 vCPU-hours.", "These runs were for 4 cuts of its faces together."]}}